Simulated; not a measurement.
{"formula": "MgZrMo", "space_group": "P4/nmm", "property": "relaxed structure and formation energy", "method": {"name": "r²SCAN", "program": "dft", "known_error": "On alloys and other crystals with few anions or none in our tests, it missed measured formation enthalpies by 0.05 eV per atom and volumes by 1.5% on average. Its competing phases and elements may have used any of our builds. Put on one zero, their energies agreed within 0.13 meV per atom in nine of ten, but about one magnetic run in fifty ended in another state."}, "notes": ["A learned potential took the relaxation's first steps, and DFT finished it. No distortion of lower symmetry was looked for, except any that an order of spins or orbitals brings, so the crystal may be unstable against one.", "The hull is built from a list of measured and predicted phases of these elements, in the same method. Most of those were relaxed by a learned potential and then loosely by DFT, which in a few left the potential's cell as it was.", "In our tests the cohesive energies of 22 transition metals missed by 0.4 eV per atom on average, and a compound carries its elements' errors in proportion.", "The states at the Fermi level are averaged over about 0.1 eV.", "The formation energy is relative to hcp Mg, ω-Zr (lower in r²SCAN than its usual form) and bcc Mo.", "Our list of phases has no other structure of this formula, so none was compared."], "structure": {"origin_choice": 2, "cell": {"a": 3.185, "c": 11.99}, "sites": [["Mg", "2c", 0.25, 0.25, 0.0896], ["Zr", "2c", 0.25, 0.25, 0.7152], ["Mo", "2c", 0.25, 0.25, 0.4403]], "relaxed_in": "r²SCAN", "before_relaxation": {"source": "a calculated one from the Alexandria database", "space_group": "P4/nmm", "origin_choice": 2, "cell": {"a": 3.194, "c": 12.007}, "sites": [["Mg", "2c", 0.25, 0.25, 0.0911], ["Zr", "2c", 0.25, 0.25, 0.7162], ["Mo", "2c", 0.25, 0.25, 0.4402]]}}, "values": {"formation_energy_eV_per_atom": 0.01, "energy_above_hull_meV_per_atom": 82, "cohesive_energy_eV_per_atom": 4.33, "band_gap_eV": 0.0, "states_at_fermi_level_per_eV_per_atom": 0.77, "unenhanced_sommerfeld_coefficient_mJ_per_K2_per_mol_of_atoms": 1.81, "density_g_per_cm3": 5.77, "volume_Å3_per_atom": 20.27, "magnetic_order": "none", "dimensions_of_bonding": 3, "is_polar": false, "nearest_neighbours_Å": {"Mo–Mo": 2.67, "Zr–Mo": 2.92, "Mg–Mg": 3.11}, "neighbours": {"Mg": "8 Mg (4 at 3.11 and 4 at 3.19 Å) and 4 Zr at 3.25 Å [cuboctahedron]", "Zr": "5 Mo (4 at 2.92 and 1 at 3.30 Å), 4 Zr at 3.19 Å and 4 Mg at 3.25 Å", "Mo": "8 Mo (4 at 2.67 and 4 at 3.19 Å) and 5 Zr (4 at 2.92 and 1 at 3.30 Å)"}, "lowest_mixture_of_other_formulas": [{"formula": "ZrMo2", "space_group": "Fd-3m", "share_of_atoms": 0.5, "formation_energy_eV_per_atom": -0.13, "structure_is_from": "the Materials Project"}, {"formula": "MgZr", "space_group": "P4/nmm", "share_of_atoms": 0.333, "formation_energy_eV_per_atom": -0.023, "structure_is_from": "OQMD"}, {"formula": "Mg", "share_of_atoms": 0.167}], "energy_above_that_mixture_meV_per_atom": 82}, "notes_on_the_results": {"notes": ["No lower state came from starting with parallel or opposed spins."]}, "run_times": {"relaxation_and_ground_state": ["The learned potential PET-MAD, first guess at the structure, which DFT may not use (6 atoms): 10 s on 4 vCPUs (Intel Xeon).", "r²SCAN single point, 15 runs: from 6 s (6 atoms, 72 k-points, spin-polarised) to 25 s (12 atoms, 128 k-points, spin-polarised, light settings) on 4 vCPUs (AMD EPYC), summing to 3.3 min.", "r²SCAN single point (12 atoms, 128 k-points, spin-polarised, light settings): 15 s on 16 vCPUs (AMD EPYC).", "r²SCAN relaxation (6 atoms, 288 k-points, 8 steps): 15 s on 4 vCPUs (AMD EPYC).", "r²SCAN single point with band energies (6 atoms, 392 k-points, bands at 198 k-points): 16 s on 4 vCPUs (AMD EPYC).", "Together these used 20 vCPU-minutes."]}}